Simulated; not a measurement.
{"formula": "BaNi4Ga6", "space_group": "P-6m2", "property": "relaxed structure and formation energy", "method": {"name": "r²SCAN", "program": "dft", "known_error": "On alloys and other crystals with few anions or none in our tests, it missed measured formation enthalpies by 0.05 eV per atom and volumes by 1.5% on average. Its competing phases and elements may have used any of our builds. Put on one zero, their energies agreed within 0.13 meV per atom in nine of ten, but about one magnetic run in fifty ended in another state."}, "notes": ["A learned potential took the relaxation's first steps, and DFT finished it. No distortion of lower symmetry was looked for, except any that an order of spins or orbitals brings, so the crystal may be unstable against one.", "The hull is built from a list of measured and predicted phases of these elements, in the same method. Most of those were relaxed by a learned potential and then loosely by DFT, which in a few left the potential's cell as it was.", "In our tests the cohesive energies of 22 transition metals missed by 0.4 eV per atom on average, and a compound carries its elements' errors in proportion.", "The states at the Fermi level are averaged over about 0.1 eV.", "A label such as Ni1 counts that element's sites, in the structure's order.", "The formation energy is relative to bcc Ba, ferromagnetic fcc Ni and α-Ga.", "Our list of phases has no other structure of this formula, so none was compared."], "structure": {"cell": {"a": 7.045, "c": 4.007}, "sites": [["Ba", "1a", 0, 0, 0], ["Ni", "1c", "1/3", "2/3", 0], ["Ni", "3k", 0.7838, 0.2162, 0.5], ["Ga", "3j", 0.5345, 0.4655, 0], ["Ga", "3k", 0.2044, 0.7956, 0.5]], "relaxed_in": "r²SCAN", "before_relaxation": {"source": "a calculated one from the Alexandria database", "space_group": "P-6m2", "cell": {"a": 7.126, "c": 4.065}, "sites": [["Ba", "1a", 0, 0, 0], ["Ni", "1c", "1/3", "2/3", 0], ["Ni", "3k", 0.7847, 0.2153, 0.5], ["Ga", "3j", 0.5347, 0.4653, 0], ["Ga", "3k", 0.2031, 0.7969, 0.5]]}}, "values": {"formation_energy_eV_per_atom": -0.343, "energy_above_hull_meV_per_atom": 114, "cohesive_energy_eV_per_atom": 3.77, "band_gap_eV": 0.0, "states_at_fermi_level_per_eV_per_atom": 0.35, "unenhanced_sommerfeld_coefficient_mJ_per_K2_per_mol_of_atoms": 0.84, "density_g_per_cm3": 7.62, "volume_Å3_per_atom": 15.66, "magnetic_order": "none", "dimensions_of_bonding": 3, "is_polar": false, "nearest_neighbours_Å": {"Ni–Ga": 2.45, "Ni–Ni": 2.47, "Ba–Ga": 3.2}, "neighbours": {"Ba": "12 Ga (6 at 3.20 and 6 at 3.55 Å) and 6 Ni at 3.31 Å", "Ni1": "9 Ga (3 at 2.45 and 6 at 2.55 Å)", "Ni2": "2 Ni at 2.47 Å, 6 Ga (4 at 2.52 and 2 at 2.57 Å) and 2 Ba at 3.31 Å", "Ga1": "5 Ni (1 at 2.45 and 4 at 2.52 Å), 6 Ga (2 at 2.79 and 4 at 2.94 Å) and 2 Ba at 3.55 Å", "Ga2": "4 Ni (2 at 2.55 and 2 at 2.57 Å), 6 Ga (2 at 2.72 and 4 at 2.94 Å) and 2 Ba at 3.20 Å"}, "lowest_mixture_of_other_formulas": [{"formula": "BaNi2Ga3", "space_group": "Cmcm", "share_of_atoms": 0.545, "formation_energy_eV_per_atom": -0.483, "structure_is_by_analogy": true}, {"formula": "Ni2Ga3", "space_group": "P-3m1", "share_of_atoms": 0.455, "formation_energy_eV_per_atom": -0.426, "structure_is_from": "the Materials Project"}], "energy_above_that_mixture_meV_per_atom": 114}, "notes_on_the_results": {"notes": ["No lower state came from starting with parallel or opposed spins."]}, "run_times": {"relaxation_and_ground_state": ["The learned potential PET-OMat, first guess at the structure, which DFT may not use (11 atoms): 8 s on 4 vCPUs (AMD EPYC).", "r²SCAN single point, 10 runs (11 atoms): from 16 s (225 k-points, light settings) to 46 s (225 k-points, spin-polarised, light settings) on 4 vCPUs (Intel Xeon), summing to 4.8 min.", "r²SCAN single point, 4 runs (22 atoms, spin-polarised, light settings): from 13 s (5×5×5 k-mesh) to 35 s (180 k-points) on 16 vCPUs (AMD EPYC), summing to 1.9 min.", "r²SCAN relaxation (11 atoms, 243 k-points, 5 steps): 31 s on 4 vCPUs (Intel Xeon).", "r²SCAN single point with band energies (11 atoms, 360 k-points, bands at 134 k-points): 20 s on 16 vCPUs (AMD EPYC).", "Together these used 57 vCPU-minutes."]}}